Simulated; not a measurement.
{"material": "amorphous Sb₁₇Sn₅Se₇₈", "nominal_atomic_percent": {"Sb": 17.0, "Se": 78.0, "Sn": 5.0}, "how_its_cells_were_made": "A learned potential (a NEP) cooled 6 melts of about 100 atoms (starting temperature 1200 K) at 0.7 K/ps, under 0.3 GPa, and another, PET-MAD, annealed them. VASP, in r²SCAN+rVV10 without spin, then relaxed each glass's atoms and volume at 0 K. The melts were cooled under a load, which was chosen to bring six trial glasses near their measured densities. So fast a quench leaves more disorder than a real glass has, and the composition may really crystallise or unmix.", "cell": "Number 5 of 6. One cell's values scatter about the glass's.", "atoms_in_the_cell": {"Sb": 18, "Se": 80, "Sn": 5}, "structure": {"method": "A learned potential's quench, last relaxed in r²SCAN+rVV10 by our DFT code.", "cubic_cell_side_angstrom": 14.572, "positions_angstrom": {"Sb": [[8.79, 9.21, 11.44], [13.1, 1.63, 13.38], [5.02, 9.11, 13.29], [2.22, 0.72, 6.67], [13.12, 5.49, 12.08], [9.76, 14.34, 4.94], [7.47, 7.04, 6.26], [9.76, 3.22, 6.75], [4.17, 8.55, 4.7], [5.88, 2.09, 13.26], [3.13, 4.67, 5.32], [9.83, 1.88, 11.2], [1.64, 7.79, 7.78], [14.18, 5.33, 1.27], [9.02, 5.84, 9.78], [2.62, 2.47, 10.84], [9.76, 0.95, 0.63], [10.86, 12.87, 12.44]], "Se": [[6.73, 7.21, 13.74], [6.45, 7.56, 3.71], [5.21, 0.06, 4.62], [2.39, 3.46, 1.75], [4.97, 12.3, 2.1], [12.04, 0.42, 11.02], [4.07, 3.94, 13.28], [6.7, 11.11, 13.61], [13.78, 8.87, 10.41], [12.03, 14.23, 0.35], [12.06, 12.45, 7.07], [9.41, 12.38, 10.26], [3.55, 4.53, 9.38], [2.65, 11.48, 13.83], [0.46, 7.25, 11.56], [7.12, 2.92, 0.92], [6.12, 10.81, 5.54], [9.84, 7.26, 7.81], [10.27, 10.15, 13.48], [0.09, 13.35, 11.47], [14.34, 10.76, 1.54], [9.83, 6.27, 1.3], [11.97, 10.37, 5.8], [2.03, 12.73, 3.84], [1.28, 9.45, 5.81], [10.2, 7.08, 11.74], [0.76, 12.79, 1.84], [13.39, 11.64, 12.33], [2.79, 6.53, 3.45], [13.52, 7.83, 8.36], [9.54, 5.88, 4.97], [4.45, 7.4, 7.0], [12.08, 0.86, 4.28], [7.3, 3.63, 11.68], [13.47, 2.96, 6.5], [1.03, 9.98, 13.93], [8.66, 14.38, 13.04], [6.74, 7.01, 9.85], [4.46, 10.34, 8.98], [3.36, 6.41, 10.84], [10.78, 3.13, 13.31], [10.31, 10.3, 9.65], [11.07, 3.64, 9.34], [3.98, 8.89, 1.13], [3.45, 13.1, 7.32], [11.14, 12.06, 2.56], [8.59, 5.06, 3.01], [3.89, 13.45, 11.42], [8.42, 10.38, 0.42], [0.6, 5.93, 6.13], [4.14, 2.37, 7.41], [9.14, 13.35, 2.4], [12.69, 5.8, 3.43], [7.89, 9.67, 6.54], [4.77, 0.94, 10.51], [5.41, 3.8, 4.04], [10.15, 8.26, 2.34], [2.19, 10.23, 9.55], [12.46, 8.09, 3.28], [1.14, 1.19, 9.02], [1.52, 3.09, 3.92], [7.41, 3.76, 7.57], [12.59, 1.96, 8.39], [0.92, 0.08, 13.19], [12.56, 6.66, 14.32], [11.48, 2.71, 2.9], [13.64, 11.84, 8.65], [0.32, 3.91, 13.03], [6.38, 10.71, 3.06], [0.69, 4.06, 7.66], [3.29, 1.36, 1.21], [13.39, 2.73, 1.47], [2.23, 7.82, 0.06], [10.19, 10.8, 4.42], [8.54, 2.02, 4.5], [6.24, 13.97, 1.07], [5.33, 11.78, 10.74], [9.76, 0.67, 7.81], [7.58, 14.32, 7.57], [0.17, 13.07, 5.28]], "Sn": [[6.38, 1.68, 6.26], [5.51, 1.53, 2.52], [5.66, 5.68, 11.94], [1.29, 11.65, 7.26], [5.1, 5.7, 2.07]]}}, "density": {"method": "The volume that VASP's r²SCAN+rVV10 gave after the learned potential's quench.", "known_error": "It was about 4% under the measured density in 32 chalcogenide glasses and films.", "g_per_cm3": 4.89}, "thermal_conductivity": {"method": "Calculated by the harmonic theory of Allen and Feldman, in r²SCAN+rVV10 without spin, by our plane-wave PAW DFT code. That relaxed the cell's atoms again at its volume, to 0.003 eV/Å, and found its force constants by perturbation theory, at 300 eV and Γ. They were interpolated to 4×4×4 wavevectors. The long-ranged forces of the Born charges are left out in this cell, where the filled and empty levels at that k-point, which may be a defect's, lie within 0.5 eV, and the levels there are smeared by 0.05 eV. A mode's diffusivity sums its couplings to the others by the heat flux, and we gave that sum's delta function a Gaussian's standard deviation of 0.32 meV, which is four spacings of the lower half of the modes. The modes have Bose–Einstein statistics, and the structure is frozen at every temperature. Anharmonicity, the long free paths of sound waves, any electrons' heat and a film's interfaces are left out.", "known_error": "It usually reads low, and it failed its check on changes. For about 35 chalcogenide glasses and films at room temperature, it gave a median of about 0.75 of the measured value, and 0.6 to 1.15 for eight in ten. Most bulk selenides read about 0.7, as did Ge₂Sb₂Te₅, the best-measured film, while one laboratory's films and two Te-rich glasses mostly read high. It followed the changes among bulk Ge–Ga–Se glasses, but among like tellurides it did worse than assuming none. Other temperatures are unchecked, and many such glasses soften or crystallise below 600 K.", "cautions": ["Some of these results are doubtful; see the notes after them."], "at_300_k_w_per_m_k": 0.158, "along_x_y_and_z_at_300_k_w_per_m_k": [0.152, 0.162, 0.159], "by_temperature_w_per_m_k": {"100 K": 0.146, "150 K": 0.153, "200 K": 0.156, "250 K": 0.157, "300 K": 0.158, "400 K": 0.158, "500 K": 0.159, "600 K": 0.159}, "notes_on_the_results": {"cautions": ["In this cell, some interpolated modes away from Γ are imaginary, and are left out."]}}, "run_times": ["r²SCAN+rVV10 relaxation, perturbation theory and Allen–Feldman sums in our DFT code (103 atoms): 1,077 s on 16 vCPUs (AMD EPYC)."]}